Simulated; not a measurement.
{"formula": "Ag2ZnCoF6", "space_group": "P2_1/c", "property": "electronic permittivity and Born charges", "method": {"name": "HSE06 perturbation theory, with the ions held, on the structure from r²SCAN+U (U = 2.3 eV on Co), in its magnetic order and averaged over that order's domains", "program": "dft", "known_error": "In our tests of HSE06 on 15 magnetic insulators, beside four in which it gave no value or didn't finish, the electronic permittivity was typically 6% from the measured one, and no crystal's mean error was much over 10%, except in two compounds of Eu, whose values were 20 and 51% too high."}, "notes": ["The indices and the reflectance, at normal incidence, hold well below the gap and above the vibrations, and the polarisability is by Clausius and Mossotti's relation. A single permittivity is a mean over directions, and the single index and the reflectance follow from the mean electronic permittivity. The principal indices are listed lowest first, and the birefringence is their spread.", "Tensors have x along a and y in the plane of a and b, and a Born tensor is that of the atom at its site's listed position, with a row for each direction of the field. An element's sites are numbered in the structure's order.", "The structure's stability wasn't tested in HSE06.", "The remaining notes are on the crystal's structure and ground state.", "In our tests on five chlorides and bromides, the gap in r²SCAN with a U was up to 1.5 eV too narrow. We have tested no fluoride, whose gap may be several eV too narrow.", "r²SCAN+U can choose the wrong magnetic order, or give one to a crystal that really has none."], "values": {"electronic_permittivity": 2.68, "refractive_index": 1.64, "principal_refractive_indices": [1.636, 1.637, 1.642], "birefringence": 0.006, "reflectance_below_the_gap": 0.059, "electronic_polarisability_Å3_per_formula_unit": 10.7, "electronic_permittivity_tensor": [[2.7, 0, 0], [0, 2.68, 0], [0, 0, 2.68]], "born_charges_e": [{"site": "Ag", "mean": 1.39, "tensor": [[1.46, -0.08, 0], [-0.06, 1.38, 0.02], [0, 0.02, 1.35]]}, {"site": "Zn", "mean": 2.39, "tensor": [[2.39, -0.03, 0.04], [-0.01, 2.39, 0.05], [0.01, 0.04, 2.4]]}, {"site": "Co", "mean": 2.3, "tensor": [[2.27, -0.03, -0.02], [-0.02, 2.31, -0.02], [-0.01, 0, 2.3]]}, {"site": "F1", "mean": -1.24, "tensor": [[-1.13, -0.06, -0.02], [-0.09, -1.03, 0], [-0.02, 0.01, -1.56]]}, {"site": "F2", "mean": -1.25, "tensor": [[-1.33, 0.24, 0], [0.25, -1.34, 0.03], [0, 0.04, -1.07]]}, {"site": "F3", "mean": -1.25, "tensor": [[-1.33, -0.24, 0.02], [-0.25, -1.36, 0.05], [0.02, 0.05, -1.06]]}]}, "structure": {"cell": {"a": 5.626, "b": 5.623, "c": 9.706, "beta": 125.62}, "sites": [["Ag", "4e", 0.2583, 0.0326, 0.7501], ["Zn", "2a", 0, 0, 0], ["Co", "2d", 0.5, 0, 0.5], ["F", "4e", 0.1641, 0.0183, 0.2489], ["F", "4e", 0.2608, 0.7172, 0.0458], ["F", "4e", 0.3241, 0.217, 0.0427]], "relaxed_in": "r²SCAN+U (U = 2.3 eV on Co)", "starting_structure": "a calculated one from the Alexandria database"}, "ground_state": {"method": "r²SCAN+U", "program": "dft", "energy_above_hull_meV_per_atom": 0, "magnetic_order": "antiferromagnetic"}, "run_times": {"this_property": ["HSE06 single point (40 atoms, 12 k-points, spin-polarised): 22 min on 16 vCPUs (AMD EPYC).", "HSE06 DFPT permittivity and Born charges with their ground state (40 atoms, 12 k-points, further k-points of its own for the field's response, spin-polarised): 27 min on 32 vCPUs (AMD EPYC).", "Together these used 20 vCPU-hours."]}}